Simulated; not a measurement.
{"formula": "Cs4AsH", "space_group": "C2/c", "property": "electric field gradients and quadrupole couplings", "method": {"name": "r²SCAN+rVV10", "program": "dft", "known_error": "In our tests on 74 crystals, 83 quadrupole couplings of various elements lay typically 10% from the measured ones, and within 25% four times in five, though small ones can be far off."}, "notes": ["The gradients are for atoms at rest. Vzz is the tensor's principal value of largest size. A coupling is the size of eQVzz/h, for the isotope's tabulated quadrupole moment Q (Stone, IAEA, INDC(NDS)-0833, 2021). A site's number counts its element's sites in the structure's order.", "Our tests had no ²H."], "caution": "The crystal's structure or ground state is in some doubt; see the notes after the results.", "structure": {"cell": {"a": 9.712, "b": 14.997, "c": 6.863, "beta": 107.58}, "sites": [["Cs", "8f", 0.1127, 0.1614, 0.0517], ["Cs", "8f", 0.1995, 0.4291, 0.3756], ["As", "4e", 0, 0.6391, 0.25], ["H", "4e", 0, 0.9968, 0.25]], "relaxed_in": "r²SCAN+rVV10", "starting_structure": "a calculated one from the Alexandria database"}, "values": {"sites": {"Cs1": {"Vzz_1e21_V_per_m2": 12.9, "asymmetry": 0.58, "isotope": "133Cs", "quadrupole_coupling_size_MHz": 1.07, "highest_NQR_line_MHz": 0.222}, "Cs2": {"Vzz_1e21_V_per_m2": -4.37, "asymmetry": 0.53, "isotope": "133Cs", "quadrupole_coupling_size_MHz": 0.362, "highest_NQR_line_MHz": 0.075}, "As": {"Vzz_1e21_V_per_m2": 5.83, "asymmetry": 0.18, "Vzz_axis": "at 89° to its shortest bond (to Cs)", "isotope": "75As", "quadrupole_coupling_size_MHz": 43.8, "highest_NQR_line_MHz": 22.0}, "H": {"Vzz_1e21_V_per_m2": 0.04, "asymmetry": 0.32, "isotope": "2H", "quadrupole_coupling_size_MHz": 0.0027, "highest_NQR_line_MHz": 0.0023}}}, "ground_state": {"method": "r²SCAN+rVV10", "program": "dft", "energy_above_hull_meV_per_atom": 27, "magnetic_order": "none"}, "notes_on_the_results": {"notes": ["By Löwdin's projections, As's p orbital along the axis of Vzz holds 1.28 electrons, and the two across it 1.30 each on average. These counts move charge from anions to cations, so they compare only between sites with like neighbours, and to about 0.03 electron. In our tests an imbalance of under 0.2 electron followed the gradient poorly.", "The remaining notes are on the crystal's structure and ground state.", "The crystal's relaxation moved far from the starting structure.", "At its size, the gap in r²SCAN+rVV10 is typically 20 to 40% too narrow, by our tests, and can be under half the real one."]}, "run_times": {"this_property": ["r²SCAN+rVV10 single point with electric field gradients (12 atoms, 96 k-points): 7 s on 16 vCPUs (AMD EPYC).", "r²SCAN+rVV10 single point (12 atoms, 96 k-points): 17 s on 16 vCPUs (Intel Xeon).", "Together these used 6.4 vCPU-minutes."]}}